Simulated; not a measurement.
{"conductor": "ZrN (rock salt)", "boundary": "Σ5 (310)[001] symmetric tilt boundary", "disorientation_deg": 36.9, "series": ["The resistance of grain boundaries in ZrN (rock salt): symmetric tilt about [001]", "The resistance of grain boundaries in ZrN (rock salt): the misorientation of the (310) twin, on other planes through [001]", "The resistance of the Σ5 (310)[001] symmetric tilt boundary in cubic conductors"], "method": "Landauer transmission at zero bias between two semi-infinite perfect crystals, from plane-wave PAW DFT in our DFT code, in r²SCAN, PBEsol and LAK (the meta-GGA of Lebeda, Aschebrock and Kümmel), all on one structure. The junction's potential comes from a slab of 132 atoms, with about 15 Å or more of each crystal, k-points that span 57 Å or more, Fermi–Dirac occupations at 300 K and no search for lower electronic states. Each crystal's potential comes from a bulk run of its own. The plane waves fade out smoothly around 510 eV in r²SCAN, 480 eV in PBEsol and 570 eV in LAK. The conductance per area, G, is averaged over the electrons' energies at 300 K, with the atoms at rest, and is summed over 310 inequivalent k-points in r²SCAN, which the program refined. With G₁ and G₂ the perfect crystals' ballistic conductances, the specific resistance is 1/G − (1/G₁ + 1/G₂)/2, a formula that takes the arriving electrons' directions to be randomised. 1 fΩ m² is 10⁻¹⁵ Ω m². In r²SCAN, PBEsol and LAK we left out the program's second self-consistent run, at 300 K and on refined k-points.", "structure_found_by": "The clean boundary is flat, ordered and at 0 K. 2,754 trials on interatomic potentials, ranked by the learned potential PET-MAD, proposed its forms, at the crystal's own composition. r²SCAN relaxed the best in a periodic bicrystal, whose boundaries are about 12 Å apart, and this is the lowest that ended soundly, or the simplest that ties with it. It was then set between two perfect crystals at r²SCAN's lattice, which were held at the offset of that bicrystal's grains, and r²SCAN relaxed the 18 Å between them again, in a slab with about 7 Å or more of each.", "tests": "On 15 ordered grain boundaries in 11 conductors, 25 Å of each crystal in the slab changed the resistance by at most 0.5%. Relaxing a region about 10 Å thicker around each of those boundaries changed its resistance by at most 2%. As a second code, SIESTA with TBtrans repeated 200 of our smaller ordered boundaries in PBEsol, on the same structures and by the same formula. Of those, 95 had a guest, and 183 were drawn at random. It gave no result on 2 more. Our DFT code's whole resistance differed from SIESTA's by a median 1.3%, and by at most 20%.", "lab_check": "We found no usable measurement of the resistance of a boundary or fault in such a compound. On elemental metals' clean boundaries this method missed its lab check, as in earlier studies, since real polycrystals resisted up to several times as much.", "doubts": ["Some of these results are doubtful; see the notes after them."], "results": {"r²SCAN": {"specific_resistance_fOhm_m2": 1.31, "conductance_per_fOhm_m2": 0.4483, "perfect_crystal's_ballistic_conductance_per_fOhm_m2": 1.09, "percent_of_channels_reflected": 58.8, "program's_estimate_of_the_k_sum's_error_in_the_conductance_percent": 0.7}, "PBEsol": {"specific_resistance_fOhm_m2": 1.28, "conductance_per_fOhm_m2": 0.4538, "perfect_crystal's_ballistic_conductance_per_fOhm_m2": 1.09, "percent_of_channels_reflected": 58.2, "program's_estimate_of_the_k_sum's_error_in_the_conductance_percent": 0.6}, "LAK": {"specific_resistance_fOhm_m2": 1.32, "conductance_per_fOhm_m2": 0.4469, "perfect_crystal's_ballistic_conductance_per_fOhm_m2": 1.09, "percent_of_channels_reflected": 58.9, "program's_estimate_of_the_k_sum's_error_in_the_conductance_percent": 0.6}}, "range_across_methods_as_percent_of_their_mean": 2.7, "resistivity_that_one_such_boundary_across_a_line_every_10_nm_would_add_uOhm_cm": {"r²SCAN": 13.1, "PBEsol": 12.8, "LAK": 13.2}, "copper_calculated_likewise": {"boundary": "Σ5 (210)[001] symmetric tilt boundary", "specific_resistance_fOhm_m2": {"r²SCAN": 0.142, "PBEsol": 0.14, "LAK": 0.146}, "this_boundary's_over_that": {"r²SCAN": 9.2, "PBEsol": 9.1, "LAK": 9.0}}, "the_boundary": {"about": "In r²SCAN, for the clean boundary in the periodic bicrystal. A bond joins unlike atoms within 2.87 Å. An atom is disturbed if its neighbours lie, as a root mean square, over a tenth of the shortest bond from their places in either grain.", "lattice_constants_A": [4.586, 4.586, 4.586], "energy_J_m2": 1.948, "excess_volume_A3_per_A2": 0.68, "repeat's_area_A2": 33.3, "the_boundary's_plane_is": "a glide plane", "disturbed_atoms_per_nm2": 48.1, "net_bonds_missing_per_nm2": 12.0, "shortest_distances_A": {"bicrystal": {"N–N": 3.07, "N–Zr": 2.16, "Zr–Zr": 3.09}, "bulk": {"N–N": 3.24, "N–Zr": 2.29, "Zr–Zr": 3.24}}}, "its_electrons": {"method": "r²SCAN", "percent_reflected_at_0.15_eV_below_the_Fermi_level_at_it_and_0.15_eV_above": [59, 59, 58], "least_and_most_Bader_charge_e": {"between_the_crystals": {"N": [-1.99, -1.86], "Zr": [1.72, 2.13]}, "in_the_lower_crystal": {"N": -1.98, "Zr": 1.98}}}, "structure": {"repeat_in_the_plane_A": [[4.5859, 0.0, 0.0], [0.0, 7.2509, 0.0]], "lower_crystal": {"fills_the_heights_below_A": 3.242, "vectors_A": [[-4.5859, 0.0, 0.0], [0.0, -7.2509, 0.0], [2.2929, -2.1753, 0.7251]], "atoms_A": [["Zr", 3.439, 6.526, 5.78], ["N", 5.732, 5.076, 8.68]]}, "atoms_between_A": [["N", 3.439, 5.795, 3.604], ["Zr", 1.146, 5.803, 3.631], ["N", 1.146, 3.622, 4.316], ["Zr", 3.439, 3.616, 4.321], ["N", 3.439, 1.449, 5.069], ["Zr", 1.146, 1.454, 5.048], ["N", 1.146, 6.511, 5.764], ["Zr", 3.439, 6.52, 5.781], ["Zr", 1.146, 4.327, 6.489], ["N", 3.439, 4.361, 6.521], ["Zr", 3.439, 2.209, 7.242], ["N", 1.146, 2.183, 7.261], ["Zr", 1.146, -0.026, 7.898], ["N", 3.439, 7.242, 7.928], ["Zr", 3.439, 5.073, 8.732], ["N", 1.146, 5.079, 8.749], ["N", 3.439, 2.916, 9.475], ["Zr", 1.146, 2.879, 9.51], ["Zr", 3.439, 0.692, 9.976], ["N", 1.146, 0.691, 9.985], ["N", 3.439, 5.906, 10.954], ["Zr", 1.146, 6.013, 11.13], ["N", 1.146, 3.667, 11.588], ["Zr", 3.439, 3.689, 11.572], ["Zr", 3.439, 0.064, 12.996], ["N", 1.146, 0.042, 12.981], ["Zr", 1.146, 2.387, 13.438], ["N", 3.439, 2.28, 13.614], ["N", 1.146, 4.316, 14.584], ["Zr", 3.439, 4.318, 14.592], ["Zr", 1.146, 6.505, 15.058], ["N", 3.439, 6.542, 15.093], ["N", 1.146, 1.453, 15.819], ["Zr", 3.439, 1.447, 15.836], ["N", 3.439, 3.617, 16.64], ["Zr", 1.146, 3.6, 16.67], ["N", 1.146, 5.809, 17.307], ["Zr", 3.439, 5.835, 17.326], ["N", 3.439, 0.736, 18.047], ["Zr", 1.146, 0.701, 18.079], ["N", 1.146, 2.885, 18.805], ["Zr", 3.439, 2.895, 18.788], ["N", 3.439, 5.075, 19.5], ["Zr", 1.146, 5.079, 19.52], ["N", 1.146, -0.004, 20.252], ["Zr", 3.439, -0.01, 20.247], ["N", 3.439, 2.17, 20.964], ["Zr", 1.146, 2.177, 20.938]], "upper_crystal": {"fills_the_heights_above_A": 21.326, "vectors_A": [[4.5859, 0.0, 0.0], [0.0, 7.2509, 0.0], [-2.2929, 2.1753, 0.7251]], "atoms_A": [["Zr", 1.146, 0.725, 18.064], ["N", -1.146, 2.175, 20.964]]}}, "notes_on_the_results": {"doubts": ["In the transmission's longer slab r²SCAN leaves a force of 0.27 eV/Å on a relaxed atom."]}, "run_times": ["r²SCAN relaxation between two leads, in our DFT code (88 atoms): 251 s on 32 vCPUs (Intel Xeon).", "r²SCAN transmission in our DFT code (132 atoms): 49 s on one H100.", "PBEsol transmission in our DFT code (132 atoms): 573 s on 32 vCPUs (AMD EPYC 9755).", "LAK transmission in our DFT code (132 atoms): 582 s on 32 vCPUs (AMD EPYC)."]}